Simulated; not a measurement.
{"material": "K₀.₅Na₀.₅SbO₃/Ca₀.₅Pb₀.₅TiO₃ on Ca₀.₅Pb₀.₅TiO₃(001)", "family": "junctions of perovskite oxides", "design": {"substrate": "Ca0.5Pb0.5TiO3", "face": "001", "first": "K0.5Na0.5SbO3", "second": "Ca0.5Pb0.5TiO3"}, "junction": "K₀.₅Na₀.₅SbO₃/Ca₀.₅Pb₀.₅TiO₃ on Ca₀.₅Pb₀.₅TiO₃(001)", "structure": "perovskite", "substrate": "Ca₀.₅Pb₀.₅TiO₃", "face": "(001)", "method": {"program": "dft", "version": "0.2.0 for most permittivities and relaxations of superlattices", "settings": "PAW at 520 eV. Each layer is relaxed in r²SCAN as a strained bulk crystal. Its band edges are those of a dielectric-dependent hybrid, which is PBE0 with its share of exact exchange set once to the inverse of the layer's electronic permittivity in r²SCAN. r²SCAN adds the shifts from a finer k-mesh and from spin–orbit coupling. The potentials at the atoms of an r²SCAN superlattice line up the two layers, whose middles are held while the interfaces relax, and the barriers are the mean of its two interfaces'."}, "check_against_measurements": {"summary": "The barrier for holes was compared with five measured junctions (Schafranek et al., 2011; Treske et al., 2015; Baniecki et al., 2017; Kim et al., 2019; Hoffmann et al., 2026), which are too few for a verdict. Two of the five are photoemission values that their authors think 0.3 and 0.4 eV too small, and two more junctions were left out since laboratories disagree. Its mean error was 0.58 eV in a value, more than the measured values' mean size of 0.34 eV, and 0.43 eV in a change between two junctions, which beats predicting no change (0.73 eV) only through one of the five. Two barriers calculated as 1.1 eV were measured as 0.16 and 0.30 eV, and one calculated as −0.54 eV as 0.15 eV. HSE06, which hadn't been chosen beforehand, did better on the same five, with 0.37 eV in a value and 0.16 eV in a change. The barrier for electrons did worse than predicting no change, with a mean error of 1.2 eV on six junctions, whose values were derived from valence offsets and gaps, or from tunnelling fits that their authors call underestimates (Kim et al., 2017 and 2019; Cho et al., 2021). Alloys and the gaps are unchecked.", "properties": {"barrier for holes": {"bar": "missed, with too few cases, an error in a change of 0.43 eV, against a bar of 0.35 and 0.73 for predicting no change, and an error in a value of 0.58 eV, against a bar of 0.17", "least_change_taken_as_resolved": "0.75 eV"}}, "failed": {"barrier for electrons": "an error in a change of 0.83 eV, against a bar of 0.13 and 0.27 for predicting no change"}}, "warnings": "An alloy is one small ordered cell, the interfaces are undoped, and the atoms don't vibrate. Whether a layer could be grown, or would relax its strain, separate or take another structure, is untested. Each bulk layer keeps a centre of inversion, so a ferroelectric is calculated unpolarised. The superlattice's free planes can polarise. In five junctions with a titanate, barring their moves in the plane changed the r²SCAN line-up by up to 0.05 eV. Relaxed in the DFT code's r²SCAN, eleven alloys' lattice constants lay from 0.1% below to 0.8% above the interpolated ones, so an alloy's strains can be out by that much. Two B cations in equal amounts are in rock-salt order, whose gap may be far from a random alloy's. The layers share an AO plane at one interface and a BO₂ plane at the other, and the barriers are the mean of the two. Those planes leave no charge even where the cations' valences differ, so any electron gas is left out.", "definitions": "The barrier for electrons is the second layer's conduction edge less the first's, and that for holes is the first's valence edge less the second's. Of the four methods, the last is the result, and the only one that the check against measurements speaks of. The substrate only sets the lattice in the plane. Strain is positive under tension, against a lattice that in an alloy is interpolated linearly between calculated ones.", "barriers_from_the_first_layer_into_the_second_eV": {"r²SCAN": {"electrons": 1.549, "holes": -1.311}, "HSE06": {"electrons": 2.02, "holes": -1.825}, "dielectric-dependent hybrid": {"electrons": 1.738, "holes": -2.208}, "that hybrid with spin–orbit coupling": {"electrons": 1.715, "holes": -2.221}}, "calculated_alignment": "staggered (type II)", "layers": [{"material": "K₀.₅Na₀.₅SbO₃", "is_an_ordered_model_of_an_alloy": true, "strains_along_the_cell_vectors_in_the_plane_percent": [-0.6, -0.6], "principal_strains_in_the_plane_percent": [-0.6, -0.6], "strain_along_the_growth_percent": 1.05, "mean_bonds_A": {"Sb–O": 1.977}, "mean_B_O_B_angles_degrees": {"in the plane": 160.5, "across the plane": 162.9}, "electronic_permittivity_r2scan": 4.11, "share_of_exact_exchange": 0.243, "orbitals_of_the_edges_r2scan": {"valence": {"O 2p": 0.999}, "conduction": {"O 2s": 0.16, "O 2p": 0.462, "Sb 5s": 0.345, "K 4s": 0.014, "Na 3s": 0.016}}, "gap_eV": {"r²SCAN": 1.242, "HSE06": 2.073, "dielectric-dependent hybrid": 2.722, "that hybrid with spin–orbit coupling": 2.727}, "structure_before_relaxing_A": {"symbols": ["O", "O", "O", "O", "O", "O", "O", "O", "O", "O", "O", "O", "Sb", "Sb", "Sb", "Sb", "K", "Na", "K", "Na"], "cell": [[5.483, 0.0, 0.0], [0.0, 5.483, 0.0], [0.0, 0.0, 7.829137]], "positions": [[1.233675, 1.507825, -0.195723], [3.975175, 1.233675, 0.195723], [1.507825, 4.249325, -0.195723], [4.249325, 3.975175, 0.195723], [0.274157, 0.0, 1.957284], [2.467343, 2.7415, 1.957284], [1.233675, 1.507825, 4.110292], [3.975175, 1.233675, 3.718845], [1.507825, 4.249325, 4.110292], [4.249325, 3.975175, 3.718845], [-0.274157, 0.0, 5.871853], [3.015657, 2.7415, 5.871853], [0.0, 0.0, 0.0], [2.7415, 2.7415, 0.0], [0.0, 0.0, 3.914568], [2.7415, 2.7415, 3.914568], [2.7415, 0.0, 1.957284], [0.0, 2.7415, 1.957284], [2.7415, 0.0, 5.871853], [0.0, 2.7415, 5.871853]]}, "structure_after_relaxing_A": {"symbols": ["O", "O", "O", "O", "O", "O", "O", "O", "O", "O", "O", "O", "Sb", "Sb", "Sb", "Sb", "K", "Na", "K", "Na"], "cell": [[5.483, 0.0, 0.0], [0.0, 5.483, 0.0], [0.0, 0.0, 7.883045]], "positions": [[1.152252, 1.589251, 7.603071], [3.934292, 1.192758, 0.000931], [1.548708, 4.290242, 7.882113], [4.330748, 3.893749, 0.279974], [0.141987, 0.260487, 1.970761], [2.479984, 2.600607, 1.970761], [1.152252, 1.589251, 4.221497], [3.934292, 1.192758, 3.940591], [1.548708, 4.290242, 3.942454], [4.330748, 3.893749, 3.661548], [5.341013, -0.260487, 5.912284], [3.003016, 2.882393, 5.912284], [-0.0, -0.0, 0.0], [2.7415, 2.7415, 0.0], [-0.0, -0.0, 3.941522], [2.7415, 2.7415, 3.941522], [2.791958, -0.050879, 1.970761], [0.059785, 2.680885, 1.970761], [2.691042, 0.050879, 5.912284], [-0.059785, 2.802115, 5.912284]]}}, {"material": "Ca₀.₅Pb₀.₅TiO₃", "is_an_ordered_model_of_an_alloy": true, "strains_along_the_cell_vectors_in_the_plane_percent": [0.0, 0.0], "principal_strains_in_the_plane_percent": [0.0, 0.0], "strain_along_the_growth_percent": 0.21, "mean_bonds_A": {"Ti–O": 1.963}, "mean_B_O_B_angles_degrees": {"in the plane": 163.4, "across the plane": 162.0}, "electronic_permittivity_r2scan": 6.59, "share_of_exact_exchange": 0.152, "orbitals_of_the_edges_r2scan": {"valence": {"O 2p": 0.711, "Pb 6s": 0.286}, "conduction": {"O 2p": 0.008, "Ti 3d": 0.99}}, "gap_eV": {"r²SCAN": 1.48, "HSE06": 2.269, "dielectric-dependent hybrid": 2.252, "that hybrid with spin–orbit coupling": 2.221}, "structure_before_relaxing_A": {"symbols": ["O", "O", "O", "O", "O", "O", "O", "O", "O", "O", "O", "O", "Ti", "Ti", "Ti", "Ti", "Ca", "Pb", "Ca", "Pb"], "cell": [[5.483, 0.0, 0.0], [0.0, 5.483, 0.0], [0.0, 0.0, 7.754]], "positions": [[1.233675, 1.507825, -0.193853], [3.975175, 1.233675, 0.193853], [1.507825, 4.249325, -0.193853], [4.249325, 3.975175, 0.193853], [0.274145, 0.0, 1.9385], [2.467355, 2.7415, 1.9385], [1.233675, 1.507825, 4.070853], [3.975175, 1.233675, 3.683147], [1.507825, 4.249325, 4.070853], [4.249325, 3.975175, 3.683147], [-0.274145, 0.0, 5.8155], [3.015645, 2.7415, 5.8155], [0.0, 0.0, 0.0], [2.7415, 2.7415, 0.0], [0.0, 0.0, 3.877], [2.7415, 2.7415, 3.877], [2.7415, 0.0, 1.9385], [0.0, 2.7415, 1.9385], [2.7415, 0.0, 5.8155], [0.0, 2.7415, 5.8155]]}, "structure_after_relaxing_A": {"symbols": ["O", "O", "O", "O", "O", "O", "O", "O", "O", "O", "O", "O", "Ti", "Ti", "Ti", "Ti", "Ca", "Pb", "Ca", "Pb"], "cell": [[5.483, 0.0, 0.0], [0.0, 5.483, 0.0], [0.0, 0.0, 7.770017]], "positions": [[1.258987, 1.482702, 7.64466], [3.942159, 1.200659, 0.275511], [1.540841, 4.282341, 7.494506], [4.224013, 4.000298, 0.125357], [0.316321, -0.082954, 1.942504], [2.507193, 2.912095, 1.942504], [1.258987, 1.482702, 4.010365], [3.942159, 1.200659, 3.609498], [1.540841, 4.282341, 4.160519], [4.224013, 4.000298, 3.759652], [5.166679, 0.082954, 5.827513], [2.975807, 2.570905, 5.827513], [-0.0, -0.0, 0.0], [2.7415, 2.7415, 0.0], [-0.0, -0.0, 3.885008], [2.7415, 2.7415, 3.885008], [2.731807, -0.114034, 1.942504], [-0.035081, 2.679657, 1.942504], [2.751193, 0.114034, 5.827513], [0.035081, 2.803343, 5.827513]]}}], "superlattice": {"thicknesses_A": {"Ca₀.₅Pb₀.₅TiO₃": 21.4, "K₀.₅Na₀.₅SbO₃": 25.6}, "atoms_held": [1, 3, 6, 8, 11, 14, 17, 20, 23, 26, 29, 31, 34, 36, 39, 42, 45, 48, 51, 53, 56, 59, 63, 66, 70, 73, 76, 79, 82, 85, 89, 92, 95, 98, 102, 105, 108, 111, 115, 118], "structure_before_relaxing_A": {"symbols": ["O", "O", "O", "O", "O", "O", "O", "O", "O", "O", "O", "O", "O", "O", "O", "O", "O", "O", "O", "O", "O", "O", "O", "O", "O", "O", "O", "O", "O", "O", "O", "O", "O", "Ti", "Ti", "Ti", "Ti", "Ti", "Ti", "Ti", "Ti", "Ti", "Ti", "Ti", "Ca", "Ca", "Ca", "Pb", "Pb", "Pb", "Ca", "Ca", "Pb", "Pb", "Pb", "O", "O", "O", "O", "O", "O", "O", "O", "O", "O", "O", "O", "O", "O", "O", "O", "O", "O", "O", "O", "O", "O", "O", "O", "O", "O", "O", "O", "O", "O", "O", "O", "O", "O", "O", "O", "O", "O", "O", "Sb", "Sb", "Sb", "Sb", "Sb", "Sb", "Sb", "Sb", "Sb", "Sb", "Sb", "Sb", "Sb", "K", "K", "K", "Na", "Na", "Na", "K", "K", "K", "K", "Na", "Na", "Na"], "cell": [[5.483, 0.0, 0.0], [0.0, 5.483, 0.0], [0.0, 0.0, 46.987443]], "positions": [[1.258987, 1.482702, 46.862086], [1.258987, 1.482702, 7.64466], [1.258987, 1.482702, 15.414677], [3.942159, 1.200659, 8.045528], [3.942159, 1.200659, 15.815545], [1.540841, 4.282341, 46.711932], [1.540841, 4.282341, 7.494506], [1.540841, 4.282341, 15.264523], [4.224013, 4.000298, 7.895374], [4.224013, 4.000298, 15.665391], [0.316321, 5.400046, 1.942504], [0.316321, 5.400046, 9.712521], [0.316321, 5.400046, 17.482538], [2.507193, 2.912095, 1.942504], [2.507193, 2.912095, 9.712521], [2.507193, 2.912095, 17.482538], [1.258987, 1.482702, 4.010365], [1.258987, 1.482702, 11.780382], [1.258987, 1.482702, 19.550399], [3.942159, 1.200659, 3.609498], [3.942159, 1.200659, 11.379515], [3.942159, 1.200659, 19.149532], [1.540841, 4.282341, 4.160519], [1.540841, 4.282341, 11.930536], [1.540841, 4.282341, 19.700553], [4.224013, 4.000298, 3.759652], [4.224013, 4.000298, 11.529669], [4.224013, 4.000298, 19.299686], [5.166679, 0.082954, 5.827513], [5.166679, 0.082954, 13.59753], [2.975807, 2.570905, 5.827513], [2.975807, 2.570905, 13.59753], [2.975807, 2.570905, 21.367547], [-0.0, -0.0, 0.0], [-0.0, -0.0, 7.770017], [-0.0, -0.0, 15.540034], [2.7415, 2.7415, 7.770017], [2.7415, 2.7415, 15.540034], [-0.0, -0.0, 3.885008], [-0.0, -0.0, 11.655025], [-0.0, -0.0, 19.425042], [2.7415, 2.7415, 3.885008], [2.7415, 2.7415, 11.655025], [2.7415, 2.7415, 19.425042], [2.731807, 5.368966, 1.942504], [2.731807, 5.368966, 9.712521], [2.731807, 5.368966, 17.482538], [5.447919, 2.679657, 1.942504], [5.447919, 2.679657, 9.712521], [5.447919, 2.679657, 17.482538], [2.751193, 0.114034, 5.827513], [2.751193, 0.114034, 13.59753], [0.035081, 2.803343, 5.827513], [0.035081, 2.803343, 13.59753], [0.035081, 2.803343, 21.367547], [1.152252, 1.589251, 23.058334], [1.152252, 1.589251, 30.941379], [1.152252, 1.589251, 38.824424], [3.934292, 1.192758, 23.339239], [3.934292, 1.192758, 31.222284], [3.934292, 1.192758, 39.105329], [3.934292, 1.192758, 0.000931], [1.548708, 4.290242, 23.337376], [1.548708, 4.290242, 31.220421], [1.548708, 4.290242, 39.103466], [4.330748, 3.893749, 23.618282], [4.330748, 3.893749, 31.501327], [4.330748, 3.893749, 39.384372], [4.330748, 3.893749, 0.279974], [0.141987, 0.260487, 25.309069], [0.141987, 0.260487, 33.192114], [0.141987, 0.260487, 41.075159], [2.479984, 2.600607, 25.309069], [2.479984, 2.600607, 33.192114], [2.479984, 2.600607, 41.075159], [1.152252, 1.589251, 27.559805], [1.152252, 1.589251, 35.44285], [1.152252, 1.589251, 43.325895], [3.934292, 1.192758, 27.278899], [3.934292, 1.192758, 35.161944], [3.934292, 1.192758, 43.044989], [1.548708, 4.290242, 27.280762], [1.548708, 4.290242, 35.163807], [1.548708, 4.290242, 43.046852], [4.330748, 3.893749, 26.999856], [4.330748, 3.893749, 34.882901], [4.330748, 3.893749, 42.765946], [5.341013, 5.222513, 21.367547], [5.341013, 5.222513, 29.250592], [5.341013, 5.222513, 37.133637], [5.341013, 5.222513, 45.016682], [3.003016, 2.882393, 29.250592], [3.003016, 2.882393, 37.133637], [3.003016, 2.882393, 45.016682], [-0.0, -0.0, 23.338308], [-0.0, -0.0, 31.221353], [-0.0, -0.0, 39.104398], [2.7415, 2.7415, 23.338308], [2.7415, 2.7415, 31.221353], [2.7415, 2.7415, 39.104398], [2.7415, 2.7415, 0.0], [-0.0, -0.0, 27.27983], [-0.0, -0.0, 35.162875], [-0.0, -0.0, 43.04592], [2.7415, 2.7415, 27.27983], [2.7415, 2.7415, 35.162875], [2.7415, 2.7415, 43.04592], [2.791958, 5.432121, 25.309069], [2.791958, 5.432121, 33.192114], [2.791958, 5.432121, 41.075159], [0.059785, 2.680885, 25.309069], [0.059785, 2.680885, 33.192114], [0.059785, 2.680885, 41.075159], [2.691042, 0.050879, 21.367547], [2.691042, 0.050879, 29.250592], [2.691042, 0.050879, 37.133637], [2.691042, 0.050879, 45.016682], [5.423215, 2.802115, 29.250592], [5.423215, 2.802115, 37.133637], [5.423215, 2.802115, 45.016682]]}, "structure_after_relaxing_A": {"symbols": ["O", "O", "O", "O", "O", "O", "O", "O", "O", "O", "O", "O", "O", "O", "O", "O", "O", "O", "O", "O", "O", "O", "O", "O", "O", "O", "O", "O", "O", "O", "O", "O", "O", "Ti", "Ti", "Ti", "Ti", "Ti", "Ti", "Ti", "Ti", "Ti", "Ti", "Ti", "Ca", "Ca", "Ca", "Pb", "Pb", "Pb", "Ca", "Ca", "Pb", "Pb", "Pb", "O", "O", "O", "O", "O", "O", "O", "O", "O", "O", "O", "O", "O", "O", "O", "O", "O", "O", "O", "O", "O", "O", "O", "O", "O", "O", "O", "O", "O", "O", "O", "O", "O", "O", "O", "O", "O", "O", "O", "Sb", "Sb", "Sb", "Sb", "Sb", "Sb", "Sb", "Sb", "Sb", "Sb", "Sb", "Sb", "Sb", "K", "K", "K", "Na", "Na", "Na", "K", "K", "K", "K", "Na", "Na", "Na"], "cell": [[5.483, 0.0, 0.0], [0.0, 5.483, 0.0], [0.0, 0.0, 46.987443]], "positions": [[1.136744, 1.582464, 46.763886], [1.258987, 1.482702, 7.64466], [1.256142, 1.454245, 15.397659], [3.942159, 1.200659, 8.045528], [3.924586, 1.139102, 15.767806], [1.480472, 4.279729, 46.926653], [1.540841, 4.282341, 7.494506], [1.565545, 4.259275, 15.289605], [4.224013, 4.000298, 7.895374], [4.259652, 3.942746, 15.623563], [0.280797, 5.532403, 1.94785], [0.316321, 5.400046, 9.712521], [0.260591, 5.388381, 17.463682], [2.481568, 2.836936, 1.938109], [2.507193, 2.912095, 9.712521], [2.563255, 2.760796, 17.458655], [1.223724, 1.528271, 4.037838], [1.258987, 1.482702, 11.780382], [1.399341, 1.297223, 19.441923], [3.902445, 1.215638, 3.65721], [3.942159, 1.200659, 11.379515], [4.116464, 1.358677, 19.250213], [1.530428, 4.317786, 4.125086], [1.540841, 4.282341, 11.930536], [1.2833, 4.009918, 19.486985], [4.184907, 4.036593, 3.747388], [4.224013, 4.000298, 11.529669], [4.036441, 4.144878, 19.225188], [5.170961, 0.099683, 5.835774], [5.166679, 0.082954, 13.59753], [2.961026, 2.593731, 5.828268], [2.975807, 2.570905, 13.59753], [2.883836, 2.790063, 21.421459], [0.017281, -0.027379, -0.090888], [0.0, 0.0, 7.770017], [-0.047397, 0.086042, 15.523072], [2.7415, 2.7415, 7.770017], [2.7351, 2.821294, 15.51441], [0.042033, -0.058346, 3.864382], [0.0, 0.0, 11.655025], [0.007634, 0.067058, 19.373207], [2.770079, 2.6679, 3.90928], [2.7415, 2.7415, 11.655025], [2.724642, 2.813168, 19.377233], [2.767174, 5.316611, 1.996252], [2.731807, 5.368966, 9.712521], [2.683361, 5.58758, 17.523289], [5.461057, 2.602033, 1.940996], [5.447919, 2.679657, 9.712521], [5.4618, 2.823091, 17.480412], [2.782809, 0.066431, 5.834709], [2.751193, 0.114034, 13.59753], [0.045495, 2.75845, 5.838263], [0.035081, 2.803343, 13.59753], [-0.00866, 2.803934, 21.241228], [1.170375, 1.56451, 23.212728], [1.152252, 1.589251, 30.941379], [1.150593, 1.585235, 38.82101], [3.933416, 1.16791, 23.396489], [3.934292, 1.192758, 31.222284], [3.934662, 1.190299, 39.120636], [3.903336, 1.213385, 0.260646], [1.558235, 4.274516, 23.331339], [1.548708, 4.290242, 31.220421], [1.549342, 4.287557, 39.08324], [4.357902, 3.86036, 23.634894], [4.330748, 3.893749, 31.501327], [4.330079, 3.88914, 39.380639], [4.178171, 4.047342, 0.20839], [0.144329, 0.217925, 25.34898], [0.141987, 0.260487, 33.192114], [0.164916, 0.231324, 41.070294], [2.489395, 2.615222, 25.348369], [2.479984, 2.600607, 33.192114], [2.460217, 2.621527, 41.065187], [1.156484, 1.577305, 27.577018], [1.152252, 1.589251, 35.44285], [1.164511, 1.591373, 43.302241], [3.940875, 1.187305, 27.291308], [3.934292, 1.192758, 35.161944], [3.935098, 1.186195, 42.987289], [1.547122, 4.276116, 27.318486], [1.548708, 4.290242, 35.163807], [1.560353, 4.286487, 43.117302], [4.331509, 3.8854, 27.029758], [4.330748, 3.893749, 34.882901], [4.345454, 3.885066, 42.769487], [5.372741, 5.357407, 21.423394], [5.335218, 5.216772, 29.264644], [5.341013, 5.222513, 37.133637], [5.330658, 5.353386, 45.006799], [3.012487, 2.877602, 29.263685], [3.003016, 2.882393, 37.133637], [3.055364, 2.815299, 44.996286], [0.00595, -0.012736, 23.387234], [0.0, 0.0, 31.221353], [0.000494, -0.006084, 39.102221], [2.755695, 2.723668, 23.387252], [2.7415, 2.7415, 31.221353], [2.738755, 2.738964, 39.099754], [2.715734, 2.740318, -0.046814], [0.001059, -0.012815, 27.307276], [0.0, 0.0, 35.162875], [0.007204, 0.002312, 43.040844], [2.745488, 2.733864, 27.306833], [2.7415, 2.7415, 35.162875], [2.752993, 2.735773, 43.027468], [2.783524, 5.41985, 25.338813], [2.791958, 5.432121, 33.192114], [2.785741, 5.417993, 41.074153], [0.067732, 2.653641, 25.366332], [0.059785, 2.680885, 33.192114], [0.04841, 2.661618, 41.069231], [2.723711, 0.029766, 21.285645], [2.694513, 0.047281, 29.262984], [2.691042, 0.050879, 37.133637], [2.726489, 0.062887, 45.058764], [5.426275, 2.799635, 29.262288], [5.423215, 2.802115, 37.133637], [5.46334, 2.822086, 44.980861]]}}, "run_times": ["r²SCAN relaxation of a strained layer in the DFT code, 4 runs (20 atoms): 30 to 126 s each on 16 vCPUs (AMD EPYC, Intel Xeon).", "r²SCAN bands and permittivity of a strained layer in the DFT code, 2 runs (20 atoms): 130 to 133 s each on 16 vCPUs (Intel Xeon).", "r²SCAN, HSE06, dielectric-dependent hybrid and spin–orbit levels of a strained layer in the DFT code, 2 runs (20 atoms): 116 to 187 s each on 16 vCPUs (AMD EPYC, Intel Xeon).", "r²SCAN relaxation of the superlattice (120 atoms): 374 s on 16 vCPUs (Intel Xeon)."]}